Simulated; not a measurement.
{"formula": "RhSF", "space_group": "P3m1", "property": "point defect", "of": {"defect": "N on S's site"}, "method": {"name": "DD-RSH-CAM supercell at one k-point, with the atoms held where r²SCAN+rVV10 left them after a search in PBEsol, and corrected for its size", "program": "VASP 6.6.1, with our DFT code for the band gap and the permittivities, and pydefect 0.10.1 for the correction", "known_error": "Four deep acceptors' levels were 0.4 to 1.2 eV deeper than measured."}, "notes": ["Charges from +1 to −1 were calculated, in a supercell of 54 atoms whose images lie 9.8 Å apart. There, at one mean-value k-point, away from Γ, VASP relaxed nine defect structures with PBEsol, and then, with r²SCAN+rVV10, the best at each charge that the defect held. A relaxation stops, often at its first step in the second functional, once it is predicted to gain under 4 meV more in the first or 8 meV in the second, and that gain is counted. One that runs out of steps may have up to 50 meV left. The size correction (after Kumagai and Oba) uses a static permittivity of 5.0 to 17.5 by axis.", "VASP then ran DD-RSH-CAM on three of the defect's structures and on the perfect cell, with the atoms held. Those are the states that were stable in r²SCAN or might become so, and the hybrid hasn't tested any other charge. The valence-band top is the perfect cell's highest level, moved by r²SCAN's step from its k-point to the true top, and the gap of 2.4 eV is DD-RSH-CAM's by our DFT code. DD-RSH-CAM's share of exact exchange falls from 100% at short range to 11% at long range, which is the inverse of the crystal's electronic permittivity, and is half way between at 0.4 Å. Where a band edge is made of d levels whose shell isn't full, DD-RSH-CAM's gap can be far too wide: by 1 to 3 eV in the monoxides from MnO to NiO (Liu et al., 2020, J. Phys.: Condens. Matter 32, 015502). In our tests it is 0.7 eV too wide in TiO₂, whose shell is empty, and in LiCoO₂, whose cobalt has no moment, it is 6.5 eV where HSE06 gives 4.2.", "Only the nearest neighbours are listed, so longer bonds may be left out.", "The remaining notes are on the crystal's structure and ground state.", "In our tests on compounds of Rh, Ir, Pd, Pt or Au with oxygen or a halogen, the gap in r²SCAN+rVV10 was typically 30 to 50% narrower than HSE06's, which may itself be too wide."], "structure": {"cell": {"a": 3.276, "c": 4.817}, "sites": [["Rh", "1a", 0, 0, 0], ["S", "1b", "1/3", "2/3", 0.2467], ["F", "1c", "2/3", "1/3", 0.7524]], "relaxed_in": "r²SCAN+rVV10", "starting_structure": "a guess, made by putting other elements into another crystal's structure, and relaxing or resizing it with learned potentials"}, "values": {"host_band_gap_eV": 2.38, "stable_charges": [1, 0, -1], "transition_levels": [{"charges": "+1/0", "above_valence_band_eV": 0.19, "below_conduction_band_eV": 2.2}, {"charges": "0/-1", "above_valence_band_eV": 2.15, "below_conduction_band_eV": 0.24}]}, "ground_state": {"method": "r²SCAN+rVV10", "program": "our DFT code", "energy_above_hull_meV_per_atom": 0, "magnetic_order": "none"}, "notes_on_the_results": {"notes": ["As the Fermi level rises through the gap, the defect's charge goes from +1 to 0, then −1. (+1/0) lies 0.19 eV above the valence-band top and 2.20 eV below the conduction-band bottom. (0/−1) lies 2.15 eV above the valence-band top and 0.24 eV below the conduction-band bottom.", "Counting from the valence-band top, the study from r²SCAN+rVV10's energies, in HSE06's gap of 2.0 eV, has (+1/0) at 0.63 eV; (0/−1) at 1.59 eV. That puts (+1/0) 1.42 eV and (0/−1) 0.46 eV below HSE06's conduction-band bottom.", "At a charge of −1, it has 3 Rh at 1.99 Å, where S had 3 Rh at 2.23 Å, and lies 0.3 Å off the site. At a charge of 0, with one unpaired electron and 66% of the atoms' spin on one N, it has 3 Rh at 1.95 Å, where S had 3 Rh at 2.23 Å, and lies 0.5 Å off the site. At a charge of +1, it has 3 Rh at 1.89 Å, where S had 3 Rh at 2.23 Å, and lies 0.6 Å off the site."]}, "run_times": {"this_property": ["Our DFT code, r²SCAN DFPT permittivity and Born charges with their ground state (3 atoms, 384 k-points, further k-points of its own for the field's response): 7 s on 4 vCPUs (AMD EPYC).", "Our DFT code, RPA@r²SCAN dielectric matrix at one q-point with its ground state (3 atoms, 18 k-points, 402 empty bands, 150 eV screening cutoff): 9 s on 4 vCPUs (Intel Xeon).", "Our DFT code, DD-RSH-CAM single point (3 atoms, 384 k-points): 12 s on 16 vCPUs (Intel Xeon).", "Our DFT code, DD-RSH-CAM's screened stand-in single point with band energies (3 atoms, 384 k-points, bands at 3 k-points): 46 s on 16 vCPUs (Intel Xeon).", "Our DFT code, r²SCAN single point, 2 runs (3 atoms): 3 s (972 k-points) and 4 s (240 k-points) on 4 vCPUs.", "Our DFT code, r²SCAN single point with band energies, 3 runs (3 atoms, 240 k-points): from 3 s (bands at 17 k-points) to 6 s (bands at 193 k-points) on 4 vCPUs (AMD EPYC), summing to 13 s.", "Our DFT code, HSE06 single point with band energies (3 atoms, 384 k-points, bands at 3 k-points): 14 s on 16 vCPUs (Intel Xeon).", "Our DFT code, r²SCAN single point with band energies (3 atoms, 450 k-points, bands at 4 k-points): 7 s on 4 vCPUs (Intel Xeon).", "Our DFT code, r²SCAN DFPT Γ-point phonons, permittivity and Born charges with their ground state (3 atoms, 384 k-points, further k-points of its own for the field's response): 19 s on 4 vCPUs (Intel Xeon).", "pydefect, finite-size charge corrections, 17 runs: 2 to 3 s each on 4 vCPUs, summing to 35 s.", "Its runs, timed or not, include those on the perfect crystal, and the semilocal search for the defect's structures."]}}